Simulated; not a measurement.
{"formula": "SrLa2Mn3O9", "space_group": "P-3m1", "property": "magnetic ordering temperature, exchange couplings and magnons", "method": {"name": "r²SCAN linear response, with a classical Monte Carlo", "program": "The DFT code and UppASD 6.0.2"}, "notes": ["The spins are turned slightly, with all the electrons free to relax, and the energy is mapped on E = −Σ J e·e over pairs of unit vectors, so a positive J favours parallel spins.", "The response leaves out the U with which the crystal was relaxed.", "The Curie–Weiss temperature is much rougher than an ordering temperature, and can have the wrong sign where couplings compete.", "A coupling's neighbours are the number of such pairs that an atom of its first site has, on average.", "An element's sites are numbered as they come in the structure.", "The remaining notes are on the crystal's structure and ground state.", "r²SCAN+U can choose the wrong magnetic order, or give one to a crystal that really has none."], "caution": "Some of these results are doubtful; see the notes after them.", "structure": {"cell": {"a": 5.482, "c": 6.71}, "sites": [["Sr", "1a", 0, 0, 0], ["La", "2d", "1/3", "2/3", 0.3312], ["Mn", "1b", 0, 0, 0.5], ["Mn", "2d", "1/3", "2/3", 0.835], ["O", "3e", 0.5, 0, 0], ["O", "6i", 0.1689, 0.8311, 0.66]], "relaxed_in": "r²SCAN+U (U = 1.7 eV on Mn)", "starting_structure": "a calculated one from the Alexandria database"}, "values": {"curie_temperature_K": 424, "mean_field_temperature_K": 515, "curie_weiss_temperature_K": 515, "model_keeps_the_order": true, "magnon_bandwidth_meV": 110, "spin_wave_stiffness_meV_Å2": 336, "exchange_stiffness_pJ_per_m": 8.5, "mean_spins_with_what_they_induce_μB": {"Mn1": 3.61, "Mn2": 3.7}, "chief_couplings": [{"pair": "Mn2–Mn2", "distance_Å": 3.86, "neighbours": 3, "J_meV": 18.2}, {"pair": "Mn2–Mn2", "distance_Å": 7.76, "neighbours": 3, "J_meV": 5.2}, {"pair": "Mn1–Mn2", "distance_Å": 3.88, "neighbours": 6, "J_meV": 15.1}, {"pair": "Mn1–Mn2", "distance_Å": 7.74, "neighbours": 6, "J_meV": 6.2}, {"pair": "Mn1–Mn1", "distance_Å": 5.48, "neighbours": 6, "J_meV": -0.8}]}, "ground_state": {"method": "r²SCAN+U", "program": "dft", "energy_above_hull_meV_per_atom": 13, "magnetic_order": "ferromagnetic"}, "notes_on_the_results": {"notes": ["An oxide or a halide without a gap is often a false metal, whose couplings can be far from the real crystal's.", "In this calculation it is a metal.", "All of one atom's couplings add up to: Mn1 +127, Mn2 +136 meV. The model fades them out between 12 and 24 Å, and each sum is of the faded ones, though the chief couplings are given whole.", "In the model this order is stable against every small turn, so no spiral, canting or other order lies lower.", "The magnons are from linear spin-wave theory without anisotropy. The higher magnons would be broadened by the electrons' spin flips.", "The response is on a k-mesh of 486 points, with a smearing of 0.1 eV.", "A metal's distant couplings converge slowly. In our test on 142 metals of up to 16 atoms, by the force theorem, a k-mesh 1.5 times as fine, with the couplings faded out by 36 Å, changed the mean-field temperature by a median 1%. It changed those stiffnesses and magnon speeds that we would give as values by a median 3%, and one in ten by over 14%, and it reversed the order's stability against small turns in 9 of the metals.", "The remaining notes are on the crystal's structure and ground state.", "The crystal lies 13 meV per atom above another structure of this formula, one from Alexandria in space group P-3c1.", "The Mn ions lie on a symmetry axis and, by a rough count from the net moment, may have their d level partly filled, and no run started from a Jahn–Teller distortion that alternates from ion to ion. So r²SCAN+U could have missed a gap that needs such a distortion, or an order of the orbitals or charges.", "The crystal comes out as a metal with its U, which suits insulators: a U favours moments, and an order of charges or orbitals that would open a gap can be missed."]}, "run_times": {"this_property": ["r²SCAN single point (15 atoms, 100 k-points, spin-polarised, light settings): 10 s on 4 vCPUs (AMD EPYC).", "r²SCAN single point with exchange couplings (15 atoms, 486 k-points, spin-polarised): 11 min on 4 vCPUs (Intel Xeon).", "UppASD, classical Heisenberg Monte Carlo temperature scan with the model's ground state and spin waves (3 spins and 1,530 couplings per cell, supercells of some thousands of spins): 4.2 min on 2 vCPUs (AMD EPYC).", "Together these used 52 vCPU-minutes."]}}